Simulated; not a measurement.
{"formula": "La3BiSe6", "space_group": "Cmc2_1", "property": "surface energy and band edges", "of": {"face": "(0 2 1)", "terminations": ["2 Se (out of 3 Se), with La at 0.26 Å beneath it as cut", "Se (out of 3 Se), with Bi at 0.49 Å beneath it as cut"]}, "method": {"name": "r²SCAN+rVV10 on a slab", "program": "dft"}, "notes": ["The cut shares one plane's atoms unevenly between the two sides, and a face that ends in a whole plane can have very different values.", "The cut breaks 7.6 La–Se (2.99 to 3.26 Å) and 3.4 Bi–Se (2.84 to 3.27 Å) bonds per nm², for the two new faces together.", "The slab's two sides differ, so its energy and stress are their means, and any pair of numbers is in the order of the terminations.", "The slab is bare and stoichiometric. A learned potential (PET-OMat) chose its cut.", "The values leave out spin–orbit coupling.", "The remaining notes are on the crystal's structure and ground state.", "Without spin–orbit coupling, the gap in r²SCAN+rVV10 of a compound of Pb, Bi or Po can be far wider than the real one, as it is in PbTe and Bi₂Te₃.", "With spin–orbit coupling a gap in r²SCAN+rVV10 is usually too narrow, so it needn't be nearer the real one than the gap without."], "caution": "Some of these results are doubtful; see the notes after them.", "values": {"mean_surface_energy_J_per_m2": null, "ionisation_energy_eV": null, "electron_affinity_eV": null}, "structure": {"cell": {"a": 11.533, "b": 14.451, "c": 7.329}, "sites": [["La", "4a", 0, 0.0972, 0], ["La", "8b", 0.185, 0.3992, 0.0965], ["Bi", "4a", 0, 0.324, 0.6147], ["Se", "4a", 0, 0.2675, 0.2442], ["Se", "4a", 0, 0.4919, 0.855], ["Se", "8b", 0.1645, 0.0303, 0.2957], ["Se", "8b", 0.1686, 0.2369, 0.8104]], "relaxed_in": "r²SCAN+rVV10", "starting_structure": "a calculated one from the Alexandria database", "slab": {"atoms": 60, "thickness_A": 15.4, "surface_cell": {"a": 11.53, "b": 11.8, "gamma": 119.3}}}, "ground_state": {"method": "r²SCAN+rVV10", "program": "dft", "energy_above_hull_meV_per_atom": 58, "magnetic_order": "none"}, "notes_on_the_results": {"notes": ["As cut, the slab has an electric field inside, from a polar cut or from charge that passes between its sides, and it wasn't relaxed. Another termination of this face needn't have one. Such a field tilts a slab's levels, and makes its energy depend on its thickness. So its figures are unreliable, and none is given as a value.", "The remaining notes are on the crystal's structure and ground state.", "The ground state's band edges weren't searched for again with spin–orbit coupling, so its gap with that may be too wide."], "on_the_method": {"known_error": "None applies, since it gives no value."}}, "run_times": {"this_property": ["The learned potential PET-OMat, first guess at the structure, which DFT may not use (20 atoms): 14 s on 4 vCPUs (AMD EPYC).", "The learned potential PET-OMat, screening and relaxations of candidate slabs, 4 runs (at most 128 atoms): from 59 s (1 face) to 8.3 min (13 faces) on 16 vCPUs (AMD EPYC), summing to 14 min.", "r²SCAN+rVV10 relaxation in a fixed cell, 8 runs (cell with vacuum): from 61 s (60 atoms, 6 k-points, 4 steps) to 2.9 min (60 atoms, 6 k-points, 7 steps) on 16 vCPUs (Intel Xeon), summing to 16 min.", "r²SCAN+rVV10 single point, 22 runs: from 16 s (40 atoms, 4 k-points, cell with vacuum) to 19 min (120 atoms, 15 k-points, cell with vacuum) on 16 vCPUs (Intel Xeon), summing to 56 min.", "r²SCAN+rVV10 single point, 4 runs (20 atoms): from 38 s (3×3×3 k-mesh) to 69 s (30 k-points) on 4 vCPUs (Intel Xeon), summing to 3.4 min.", "r²SCAN+rVV10 single point (120 atoms, 15 k-points, cell with vacuum): 12 min on 32 vCPUs (Intel Xeon).", "r²SCAN+rVV10 single point with band energies, 4 runs (60 atoms, cell with vacuum): from 3.0 min (9 k-points, bands at 14 k-points) to 5.4 min (12 k-points, bands at 14 k-points) on 16 vCPUs (Intel Xeon), summing to 18 min.", "r²SCAN+rVV10 single point with band energies, 2 runs (20 atoms, bands at 1 k-point): 36 s (16 k-points) and 45 s (3×3×3 k-mesh) on 4 vCPUs (Intel Xeon).", "HSE06 single point with band energies (20 atoms, 16 k-points, bands at 3 k-points): 37 s on 32 vCPUs (AMD EPYC).", "HSE06 single point, 4 runs (40 atoms, cell with vacuum): from 2.4 min (4 k-points) to 9.1 min (6 k-points) on 16 vCPUs (Intel Xeon), summing to 18 min.", "Together these used 40 vCPU-hours.", "These runs were for 8 cuts of its faces together."]}}